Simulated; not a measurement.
{"title": "A matched pair for the selective deposition of HfO₂: Hf(NMe₂)₄, with ethanedithiol as the inhibitor, on W(110) and on Si₃N₄", "precursor": "Hf(NMe₂)₄ [tetrakis(dimethylamido)hafnium]", "inhibitor": "ethanedithiol [1,2-ethanedithiol]", "series": ["Selective deposition: Hf(NMe₂)₄ [tetrakis(dimethylamido)hafnium], after each inhibitor, on two surfaces. The first is bare W(110), and the second is amorphous Si₃N₄ with 4.3 NH₂ and 4.3 NH per nm²"], "method": "Plane-wave PAW DFT, on periodic slabs. Learned potentials quenched any glass and proposed the poses and paths, and r²SCAN+rVV10 refined the lowest, so it gives the structures, bond lengths and charges. The other functionals' energies are single points on those structures, with hybrids only where the slab has a gap. A lower pose or path may exist, and only a few sorts of first reaction were searched. On a layer those were up to three sorts at what is left of the surface, and one attack on the inhibitor.", "known_errors": "Such calculations failed our test of whether they predict a measured selectivity. A kinetic rule, which we fixed beforehand, turned their energies into a call of growth on one surface, on the other, or with no selectivity. It was right for 22 of 50 published cases (44%), where always saying “no selectivity” is right for 25. Of the 25 selective cases it got 6 and had 3 backwards, and it called 9 of the other 25 selective. Where all the functionals agreed it was right for 19 of 38. On 24 further cases it got 11, as does that same guess. This tests the slabs, the energies and that rule together, and says nothing of any one energy's accuracy. The simpler comparisons of rates that are given here weren't tested themselves, and neither they nor the methods' agreement should be read as a forecast of whether or where a film grows. Each surface is one small, ideal patch, which is taken to stay as it is. A rate is that of the most reactive site that was found, however scarce, so a face with few such sites can seem as reactive as one with many. Steps, grain boundaries, dirt, later reactions, the precursor's decomposition in the gas and the growth of nuclei are left out, so a ratio of first steps' rates isn't a film's selectivity. This method's transition states missed our check against measurements: r²SCAN+rVV10 put 18 of 19, mostly of small molecules on silicon and metals, lower against the gas than experiments do, and was off by 0.38 eV on average (76% of their mean size, or 3.7 decades in a rate at 250 °C), and rev-vdW-DF2 by 0.30 eV (59%). A second check judged r²SCAN+rVV10's mean errors by pass marks that we fixed beforehand. Its measurements are mostly of small molecules, and its desorptions mostly of weakly bound ones, near 200 K. The 55 free-energy barriers to desorption from metals were 22% off, mostly too high, which passes, but is no better than guessing one value for all (rev-vdW-DF2 was 30% off, mostly too low, and misses). Without Au and Ag r²SCAN+rVV10's error is 32%, which would miss. The 31 on bare oxides and graphite were 18% off, which passes (rev-vdW-DF2 was 29% off, and misses). The 20 prefactors of desorption were 1.5 decades off, mostly too high, which only just passes, but is no better than guessing one value for all. The 16 free-energy barriers to a first reaction on metals were 26% off, mostly too low, which misses (rev-vdW-DF2 was 26% off, mostly too low, and misses). The 14 free-energy barriers to a layer's decomposition on metals were 51% off, mostly too high, which misses, and is no better than guessing one value for all (rev-vdW-DF2 was 50% off, and misses). The worst was four times too high, in a perfect layer that left its fragments no free site, and 3 more layers gave no value. The 10 chances that a precursor reacts at a collision were 4.2 decades off, too high in 8, which misses, and is no better than guessing one value for all (rev-vdW-DF2 was 4.0 decades off, too high in 8, and misses). About half of those references are our estimates from the dose that saturates a face, whereas the calculation is for its best site. The 12 chances that H₂ or CH₄ reacts at a collision with a metal were 1.6 decades off, too high in 12, which passes (rev-vdW-DF2 was 1.0 decades off, too high in 10, and passes). The 43 full layers' densities were 27% off, which misses. On metals the outcome was right for 42 of 43 molecules that react on heating, and 18 of 27 that leave whole, which misses. Another 5 of its slowest cases hadn't ended. No rate was checked for a precursor of Mo, Ru or Hf, on a native oxide, or for any precursor on a layer. The Si₃N₄ slab isn't in its lowest form. The values here count from the slab as it was prepared, unless they say otherwise.", "definitions": "Energies are electronic ones, in eV, with no zero-point term. A binding energy, a top and a reaction energy count from the surface and the molecule apart, and are negative where they lie lower. A reaction's top is its highest saddle, or what stands in for one, and its products may lie higher still. Its barrier is that top above the whole molecule's bound state, as it's given. No barrier was searched between that state and the gas or a path's start, so the desorption barrier is taken as the binding's size. A reaction's values are those of the site where its path was followed, and its product may lie lower at another. A table of the fastest reaction's rates takes each method's own fastest at each temperature. But on a layer each reaction's way in from the gas was followed too, and gives the top where it's the harder step. A layer's loss counts from the intact layer, with any co-reactant apart. It's that of one of the better-held molecules, so a weaker one may go sooner, and the last ones later. A method that has no value for it is given r²SCAN+rVV10's in the fates. Those and the uptakes are a freshly dosed layer's, before any co-reactant. A star marks what is bound to the surface, and ·H a molecule or ligand that has taken up a hydrogen.", "rates": {"about": "Rates are by transition-state theory, from each named method's energies on r²SCAN+rVV10's structures, with a value for each temperature. The spread is the range of the methods' logarithms. rev-vdW-DF2 and optB88-vdW are close kin, so their agreement shows little. Gases are ideal, with their translation, rigid rotation, symmetry number and spin. Calculated vibrations are r²SCAN+rVV10's harmonic ones, of the whole molecule and of the surface's light atoms that it engages. A small imaginary one counts as real, and any under 50 cm⁻¹ is raised to that. Estimated vibrations come from a rule of ours, which turns a gas's rigid motions into soft vibrations and is fitted to calculated ones, so their prefactors are only typical ones. On 919 calculated states, most of them outside that fit, it misses the free energy's thermal part by 12% on average (about 13-fold in a rate at 280 °C), and by far more with bulky ligands, so it's shifted to match a like calculated state where there is one. For a bulky precursor that is bonded or reacting on an insulator's layer, that shift instead comes from fits of ours to how tightly its structure is held, made on about 4,000 calculated states. With each face left out in turn, they miss those states' thermal part by 5% on average (about threefold in a rate at 250 °C). They're less sure in the most crowded states, and at a top that is no saddle. On a conductor's layer the same fits are used, and are less sure, since they were made on insulators. They're corrected there by half of their mean miss on the clean face, for that precursor or else for others. Every site is taken to cover 0.2 nm², to match the calculated one, to ignore its neighbours and to trap each molecule that strikes it while it's empty. Desorption follows from that by detailed balance. “At once” marks a constant over kT/h, about 10¹³ s⁻¹, where this theory fails and no spread is given. A reaction's rate is how fast an unreacted site is converted for good, if that were its only reaction. A product can fall back until its by-product leaves, or until a further step uses it up, which is assumed to take a second. Only the time that a site spends unreacted is counted, so a rate can exceed that step's. A reaction with no barrier, whose product lies below the bound molecule, is taken straight from the gas, with no wait as that molecule, so its rate is an upper limit. A layer's group that leaves as a molecule counts as lost only once it's in the gas. An H atom that splits off an arriving molecule on a metal is assumed not to return. The rate includes the wait for a molecule, so it can't exceed the collisions, and methods that all reach that limit may still differ on the barrier. Tunnelling, other conformers and a weakly bound molecule's free gliding are left out, so the spread isn't the whole error. These are single steps on an ideal face, and not rates of growth.", "celsius": [150, 250, 350], "pressures_Pa": {"precursor": 10, "inhibitor": 100}}, "surfaces": {"W(110)": {"is": "bare W(110)", "work_function_eV": {"r²SCAN+rVV10": 4.99}}, "Si₃N₄": {"is": "amorphous Si₃N₄ with 4.3 NH₂ and 4.3 NH per nm²", "note": "This is one patch of 1.2 nm² of one glass, whose sites differ from each other and from other patches'. Its top has tetrahedra that share an edge, which may be unusually reactive.", "slab's_band_edges_from_the_vacuum_eV": {"r²SCAN+rVV10": {"highest_filled": -4.53, "lowest_empty": -0.76}, "HSE06-D3(BJ)": {"highest_filled": -5.15, "lowest_empty": -0.75}}}}, "precursor_on_the_clean_surfaces": {"W(110)": {"cell": "1.13 nm², 64 atoms before the gas, 3×3 k-points and 510 eV", "whole_molecule": {"held_by": "3 bonds between its Hf and the face's W and 3 bonds between its N and the face's W", "shortest_distances_Å": {"its Hf to the face's W": 2.97, "its N to the face's W": 2.3}, "its_most_stretched_bond": "Hf–N, by 7%", "bader_charge_of_the_bound_molecule_e": -0.37, "binding_energy_eV": {"r²SCAN+rVV10": -4.02, "rev-vdW-DF2": -3.41, "optB88-vdW": -3.36, "spread": "0.66 eV (16%)"}, "vibrations": "calculated", "desorption": {"log10_prefactor_per_second_at_250_C": 23.8, "log10_rate_constant_per_second": {"r²SCAN+rVV10": [-23.7, -14.6, -8.5], "rev-vdW-DF2": [-16.6, -8.8, -3.6], "optB88-vdW": [-15.9, -8.3, -3.2], "spread": [7.8, 6.3, 5.3]}}}, "fastest_reaction_by_r²SCAN+rVV10_at_250_C": {"equation": "Hf(NMe₂)₄ → C₈H₂₃HfN₄* + H*, by C–H scission", "sort": "scission of one of its C–H bonds", "lengths_at_its_top_Å": {"C–H, parting": 1.48}, "bader_charge_of_the_gas's_atoms_at_its_end_e": -1.24, "vibrations": "calculated", "log10_prefactor_per_second_at_250_C": 13.2}, "other_reactions": [{"equation": "Hf(NMe₂)₄ → Hf(NMe₂)₃* + NMe₂*", "doubts": ["Some of these results are doubtful; see the notes after them."], "notes_on_the_results": {"doubts": ["At 250 °C its product mostly falls back.", "One of its bonds parts where no saddle was located, so its saddle is that of another stage."]}}]}, "Si₃N₄": {"doubts": ["Some of these results are doubtful; see the notes after them."], "whole_molecule": {"held_by": "1 bond between its N and the face's Si and 2 bonds between its Hf and the face's N", "shortest_distances_Å": {"its N to the face's Si": 1.94, "its Hf to the face's N": 2.43}, "its_most_stretched_bond": "Hf–N, by 20%", "bader_charge_of_the_bound_molecule_e": -0.08, "binding_energy_eV": {"r²SCAN+rVV10": -1.25, "rev-vdW-DF2": -0.98, "optB88-vdW": -1.29, "HSE06-D3(BJ)": -1.34, "ωB97M-V": -1.46, "spread": "0.48 eV (38%)"}, "vibrations": "calculated", "desorption": {"log10_prefactor_per_second_at_250_C": 23.6, "log10_rate_constant_per_second": {"r²SCAN+rVV10": [10.5, 13.0, "at once"], "rev-vdW-DF2": ["at once", "at once", "at once"], "optB88-vdW": [9.9, 12.6, "at once"], "HSE06-D3(BJ)": [9.3, 12.1, "at once"], "ωB97M-V": [7.9, 10.9, 13.0]}}}, "fastest_reaction_by_r²SCAN+rVV10_at_250_C": {"equation": "N–H* + Hf(NMe₂)₄ → N–Hf(NMe₂)₃* + HNMe₂", "doubts": ["Some of these results are doubtful; see the notes after them."], "sort": "exchange of its NMe₂ with the face's N–H", "lengths_at_its_top_Å": {"N–H, parting": 1.32, "H–N, forming": 1.27, "Hf–N, forming": 2.56}, "reaction_energy_with_the_by_product_in_the_gas_eV": {"r²SCAN+rVV10": -0.33, "rev-vdW-DF2": -0.21, "optB88-vdW": -0.4, "HSE06-D3(BJ)": -0.52, "ωB97M-V": -0.39, "spread": "0.31 eV (94%)"}, "the_same_with_the_product_settled_to_a_lower_form_which_the_rates_do_not_use_eV": {"r²SCAN+rVV10": -1.11, "rev-vdW-DF2": -0.92, "optB88-vdW": -1.14, "HSE06-D3(BJ)": -1.28, "ωB97M-V": -1.27, "spread": "0.36 eV (32%)"}, "desorption_barrier_of_the_by_product_eV": {"r²SCAN+rVV10": 0.65, "rev-vdW-DF2": 0.51, "optB88-vdW": 0.64, "HSE06-D3(BJ)": 0.53, "ωB97M-V": 0.73, "spread": "0.22 eV (34%)"}, "vibrations": "calculated", "log10_prefactor_per_second_at_250_C": 13.1, "notes_on_the_results": {"doubts": ["A neighbouring proton served, and at the path's end its group hasn't got the reacting group's own in return.", "On its path the molecule comes near its periodic image, so the values include that contact."]}}, "other_reactions": [{"equation": "Hf(NMe₂)₄ → HfC₈H₂₄N₄*, with new covalent bonds, with further changes of bonds", "doubts": ["Some of these results are doubtful; see the notes after them."], "r²SCAN+rVV10": {"reaction_energy_eV": -2.14}, "notes_on_the_results": {"doubts": ["Bonds other than its own changed too, and the energies include that.", "Its reaction energy is that of a lower form of the product, to which no way was calculated."]}}], "notes_on_the_results": {"doubts": ["The bound molecule has a bond far longer than in the gas (Hf–N, by 20%), so it's only loosely called whole."]}}}, "inhibitor_on_the_clean_surfaces": {"W(110)": {"cell": "1.13 nm², 64 atoms before the gas, 3×3 k-points and 510 eV", "whole_molecule": {"held_by": "4 bonds between its S and the face's W", "shortest_distances_Å": {"its S to the face's W": 2.42}, "bader_charge_of_the_bound_molecule_e": -0.51, "binding_energy_eV": {"r²SCAN+rVV10": -3.15, "rev-vdW-DF2": -2.73, "optB88-vdW": -2.54, "spread": "0.61 eV (19%)"}, "vibrations": "calculated", "desorption": {"log10_prefactor_per_second_at_250_C": 19.5, "log10_rate_constant_per_second": {"r²SCAN+rVV10": [-17.1, -10.1, -5.4], "rev-vdW-DF2": [-12.0, -6.0, -1.9], "optB88-vdW": [-9.8, -4.2, -0.4], "spread": [7.3, 5.9, 5.0]}}}, "fastest_reaction_by_r²SCAN+rVV10_at_250_C": {"equation": "ethanedithiol → C₂H₅S₂* + H*", "doubts": ["Some of these results are doubtful; see the notes after them."], "sort": "a reaction in which its S–H bond parts", "bader_charge_of_the_gas's_atoms_at_its_end_e": -1.37, "vibrations": "calculated", "notes_on_the_results": {"doubts": ["No barrier was found on the path to its product, so its rate is an upper limit."]}}, "other_reactions": [{"equation": "ethanedithiol → S* + C₂H₄* + S* + H* + H*, in which further bonds part too", "doubts": ["Some of these results are doubtful; see the notes after them."], "notes_on_the_results": {"doubts": ["One of its bonds parts where no saddle was located, so its saddle is that of another stage.", "Its saddle is very loose, or another motion's.", "Bonds other than its own changed too, and the energies include that.", "Its reaction energy is that of a lower form of the product, to which no way was calculated."]}}, {"equation": "ethanedithiol → C₂H₅S₂* + H*, by S–H scission"}]}, "Si₃N₄": {"whole_molecule": {"held_by": "1 hydrogen bond between its S and the face's H and 1 hydrogen bond between its H and the face's N", "shortest_distances_Å": {"its S to the face's H": 2.67, "its H to the face's N": 2.38}, "bader_charge_of_the_bound_molecule_e": -0.03, "binding_energy_eV": {"r²SCAN+rVV10": -0.8, "rev-vdW-DF2": -0.74, "optB88-vdW": -0.89, "HSE06-D3(BJ)": -0.92, "ωB97M-V": -0.82, "spread": "0.18 eV (23%)"}, "vibrations": "calculated", "desorption": {"log10_prefactor_per_second_at_250_C": 16.5, "log10_rate_constant_per_second": {"r²SCAN+rVV10": [8.2, 9.8, 10.9], "rev-vdW-DF2": [9.0, 10.4, 11.4], "optB88-vdW": [7.2, 9.0, 10.2], "HSE06-D3(BJ)": [6.8, 8.7, 9.9], "ωB97M-V": [8.0, 9.7, 10.7], "spread": [2.2, 1.7, 1.5]}}}, "fastest_reaction_by_r²SCAN+rVV10_at_250_C": {"equation": "NH₂* + ethanedithiol → C₂H₅S₂* + NH₃", "doubts": ["Some of these results are doubtful; see the notes after them."], "sort": "condensation of its S–H with the face's N–H group", "lengths_at_its_top_Å": {"S–H, parting": 2.52, "H–N, forming": 1.02, "Si–S, forming": 2.72}, "reaction_energy_with_the_by_product_in_the_gas_eV": {"r²SCAN+rVV10": -0.2, "rev-vdW-DF2": -0.23, "optB88-vdW": -0.29, "HSE06-D3(BJ)": -0.37, "ωB97M-V": -0.2, "spread": "0.17 eV (85%)"}, "desorption_barrier_of_the_by_product_eV": {"r²SCAN+rVV10": 0.52, "rev-vdW-DF2": 0.49, "optB88-vdW": 0.54, "HSE06-D3(BJ)": 0.54, "ωB97M-V": 0.52, "spread": "0.05 eV (10%)"}, "vibrations": "calculated", "log10_prefactor_per_second_at_250_C": 11.0, "notes_on_the_results": {"doubts": ["One of its bonds parts where no saddle was located, so its saddle is that of another stage."]}}, "other_reactions": [{"equation": "ethanedithiol → C₂H₅S₂* + H*, by S–H scission, opening one of the face's Si–N bonds", "notes_on_the_results": {"doubts": ["At 250 °C its product mostly falls back.", "A path with a saddle 0.12 eV lower was passed over, for its poorer product or its other stages."]}}]}}, "inhibitor_layers": {"W(110)": {"form": "a layer of C₂H₅S₂ from ethanedithiol, held by S–W bonds (ethanedithiol → C₂H₅S₂* + ½ H₂)", "molecules_in_the_cell": 5, "molecules_per_nm2": 3.4, "height_Å": 4.3, "bonds_to_the_face": {"S–W": {"for_each_molecule": 4.6, "mean_Å": 2.51}}, "share_of_the_face_hidden_from_above": 0.9, "widest_opening_from_above_Å": 2.0, "widest_opening_with_one_missing_Å": 2.7, "energy_of_adding_the_first_eV": {"r²SCAN+rVV10": -3.91, "rev-vdW-DF2": -3.56, "optB88-vdW": -3.42, "spread": "0.49 eV (13%)"}, "loss_by_heat": {"equation": "C₂H₅S₂* → C₂H₅S* + S*", "doubts": ["Some of these results are doubtful; see the notes after them."], "vibrations": "calculated and estimated", "log10_rate_of_crossing_its_top_per_molecule_per_second": {"r²SCAN+rVV10": [10.8, 11.3, 11.6], "rev-vdW-DF2": [10.9, 11.3, 11.6], "optB88-vdW": [10.6, 11.0, 11.4], "spread": [0.3, 0.3, 0.2]}, "notes_on_the_results": {"doubts": ["By r²SCAN+rVV10 at 250 °C its product mostly falls back, so its rate of crossing is an upper limit on its decomposing by this path.", "In C₂H₅S₂* → C₂H₅S* + S* nothing was followed to the gas. Its products lie where the path ended, which may be far above their lowest places. So the molecule may decompose nearly as fast as it crosses that top.", "Its molecules also rest on the face by a fully bonded N, O or S. Scissions at that atom weren't searched, so the layer may go far sooner than this."]}}, "notes_on_the_results": {"doubts": ["With one more molecule, other bonds changed as DFT relaxed it, so a denser layer of further products may form."]}}, "Si₃N₄": {"form": "a layer of C₂H₅S₂ from ethanedithiol, held by S–Si bonds, in place of some of the face's NH₂ (ethanedithiol + NH₂* → C₂H₅S₂* + NH₃)", "molecules_in_the_cell": 4, "molecules_per_nm2": 3.4, "height_Å": 3.2, "bonds_to_the_face": {"S–Si": {"for_each_molecule": 1.0, "mean_Å": 2.16}}, "share_of_the_face_hidden_from_above": 0.87, "widest_opening_from_above_Å": 2.4, "widest_opening_with_one_missing_Å": 3.9, "face's_protons_left_in_the_cell": {"N–H": 7}, "energy_of_adding_the_first_eV": {"r²SCAN+rVV10": -0.49, "rev-vdW-DF2": -0.5, "optB88-vdW": -0.57, "HSE06-D3(BJ)": -0.73, "ωB97M-V": -0.49, "spread": "0.24 eV (49%)"}, "loss_by_heat": {"equation": "C₂H₅S₂* → C₂H₄S + S* + H*", "doubts": ["Some of these results are doubtful; see the notes after them."], "reaction_energy_with_the_by_product_in_the_gas_eV": {"r²SCAN+rVV10": 1.54, "rev-vdW-DF2": 1.44, "optB88-vdW": 1.58, "HSE06-D3(BJ)": 1.69, "ωB97M-V": 1.69, "spread": "0.25 eV (16%)"}, "vibrations": "calculated", "log10_rate_per_molecule_per_second": {"r²SCAN+rVV10": [-11.2, -6.7, -3.6], "rev-vdW-DF2": [-9.7, -5.5, -2.6], "optB88-vdW": [-10.3, -6.0, -3.0], "HSE06-D3(BJ)": [-12.3, -7.5, -4.3], "ωB97M-V": [-15.1, -9.8, -6.2], "spread": [5.4, 4.3, 3.6]}, "notes_on_the_results": {"doubts": ["The layer is crowded, in that its weakest molecule gains 0.3 eV less than a lone one in r²SCAN+rVV10. Any one molecule's loss can relieve that, so a fast loss may only thin the layer."]}}, "notes_on_the_results": {"doubts": ["By r²SCAN+rVV10 this form wouldn't be taken up in 100 s at 100 Pa and then stay for a second, between 100 and 300 °C, so the layer may not form."]}}}, "precursor_on_a_full_layer": {"Si₃N₄": {"note": "These take the layer as given, though r²SCAN+rVV10 doesn't show it to stay at 150 or 250 or 350 °C.", "not_searched": ["The clean face's reaction Hf(NMe₂)₄ → HfC₈H₂₄N₄*, with new covalent bonds, with further changes of bonds wasn't searched here."], "whole_molecule": {"held_by": "bonding of its Hf to an inhibitor's S", "shortest_distances_Å": {"its Hf to an inhibitor's S": 3.0}, "height_of_its_Hf_above_the_undisturbed_layer's_highest_heavy_atom_Å": 2.6, "bader_charge_of_the_bound_molecule_e": -0.03, "binding_energy_eV": {"r²SCAN+rVV10": -0.81, "rev-vdW-DF2": -0.71, "optB88-vdW": -1.01, "HSE06-D3(BJ)": -0.84, "ωB97M-V": -0.91, "spread": "0.30 eV (37%)"}, "vibrations": "estimated", "desorption": {"log10_rate_constant_per_second": {"r²SCAN+rVV10": [11.6, "at once", "at once"], "rev-vdW-DF2": [12.8, "at once", "at once"], "optB88-vdW": [9.3, 11.3, 12.7], "HSE06-D3(BJ)": [11.2, 12.9, "at once"], "ωB97M-V": [10.4, 12.3, "at once"], "spread": [3.5, null, null]}}}, "other_reactions": [{"equation": "N–H* + Hf(NMe₂)₄ → N–Hf(NMe₂)₃* + HNMe₂", "doubts": ["Some of these results are doubtful; see the notes after them."], "r²SCAN+rVV10": {"reaction_energy_with_the_by_product_in_the_gas_eV": 1.04}, "notes_on_the_results": {"doubts": ["Its saddle wasn't followed down to the reactants and the products.", "The search met a form of the layer that lies 0.21 eV below the one that it was given, and its energies count from that."]}}], "notes_on_the_results": {"doubts": ["The search met a form of the layer that lies 0.21 eV below the one that it was given, and its energies count from that."]}}}, "precursor_on_a_layer_with_one_molecule_missing": {"Si₃N₄": {"note": "These take the layer as given, though r²SCAN+rVV10 doesn't show it to stay at 150 or 250 or 350 °C.", "not_searched": ["The clean face's reaction Hf(NMe₂)₄ → HfC₈H₂₄N₄*, with new covalent bonds, with further changes of bonds wasn't searched here."], "whole_molecule": {"held_by": "bonding of its Hf to an inhibitor's S", "shortest_distances_Å": {"its Hf to an inhibitor's S": 3.0}, "height_of_its_Hf_above_the_undisturbed_layer's_highest_heavy_atom_Å": 1.3, "bader_charge_of_the_bound_molecule_e": -0.01, "binding_energy_eV": {"r²SCAN+rVV10": -0.97, "rev-vdW-DF2": -0.79, "optB88-vdW": -1.17, "HSE06-D3(BJ)": -1.03, "ωB97M-V": -1.1, "spread": "0.38 eV (39%)"}, "vibrations": "estimated", "desorption": {"log10_prefactor_per_second_at_250_C": 20.6, "log10_rate_constant_per_second": {"r²SCAN+rVV10": [10.2, 12.2, "at once"], "rev-vdW-DF2": [12.2, "at once", "at once"], "optB88-vdW": [7.7, 10.2, 11.9], "HSE06-D3(BJ)": [9.5, 11.6, 13.1], "ωB97M-V": [8.6, 10.9, 12.5], "spread": [4.5, null, null]}}}, "fastest_reaction_by_r²SCAN+rVV10_at_250_C": {"equation": "[C₂H₄S₂]H* + Hf(NMe₂)₄ → [C₂H₄S₂]Hf(NMe₂)₃* + HNMe₂, where the inhibitor's group is in square brackets", "sort": "an attack at the inhibitor's own S–H", "lengths_at_its_top_Å": {"S–H, parting": 1.49, "H–N, forming": 1.55, "Hf–S, forming": 3.02}, "vibrations": "calculated and estimated", "log10_prefactor_per_second_at_250_C": 13.3, "notes_on_the_results": {"doubts": ["The search met a form of the layer that lies 0.21 eV below the one that it was given, and its energies count from that."]}}, "other_reactions": [{"equation": "N–H* + Hf(NMe₂)₄ → N–Hf(NMe₂)₃* + HNMe₂", "notes_on_the_results": {"doubts": ["The search met a form of the layer that lies 0.21 eV below the one that it was given, and its energies count from that."]}}], "notes_on_the_results": {"doubts": ["The search met a form of the layer that lies 0.21 eV below the one that it was given, and its energies count from that."]}}}, "comparison": {"about": "These are calculated steps on ideal slabs, and no forecast of whether or where a film grows, even where the methods agree. A rule that we built on such steps called 22 of 50 published cases of selective deposition rightly (44%), where always saying “no selectivity” gets 25. What follows comes from the same states as the rates above. The precursor's uptake is how often an empty site gains it for at least a second. Where the bound molecule stays that long, every collision is assumed to count, less any that a calculated saddle before that state turns back. Otherwise it's the collisions times the chance of its likeliest reaction that leaves its central atom there. It has a range where a product can fall back or carry that atom off, or where the whole molecule, if it ignored its neighbours, would fill most sites but leaves within a second, as the further step that uses that state up takes a second or no time. Where r²SCAN+rVV10 has a by-product leave within that second, its calculated exit is the further step, and gives no range. By our own criterion the inhibitor stays where a lone molecule takes the layer's form within 100 s at 100 Pa, and then can't return to the gas within a second. A form that loses an H to a metal, or an acidic one to a bare metallic nitride's N or a metal's adsorbed O (whose hop to the metal is assumed), stays instead unless it's over 0.2 eV uphill in free energy, with that H adsorbed or gone as H₂ at 0.1 Pa, and always where we lack the H's energy. The layer is then taken to be complete, unless heat removes one of its molecules, or takes one over the top of a scission on a metal (other than a β hydrogen's), within a second, which may only thin it, and the precursor then has no rate. Nor has it where a form that wouldn't last crosses such a top, or loses one of two fragments other than H, sooner than it returns to the gas. Otherwise, where no form stays the surface is taken to be clean, though a few molecules may still break there, and where only another form does, whose layer wasn't calculated, the precursor has no rate. A layer is full by our own cut-off on what a further molecule gains, and a missing molecule's site is as it was before the inhibitor came. Further bonds, cross-links and reactions of a molecule's leftover ligands are left out, and only a few sorts of loss were searched. A form that has given off a by-product is assumed not to return, though on a hydroxylated oxide it might, by taking a neighbouring OH's proton.", "the_inhibitor's_fate": {"W(110)": {"note": "These leave out a possible way of decomposing, which wasn't searched.", "r²SCAN+rVV10": ["thins or decomposes", "thins or decomposes", "thins or decomposes"], "rev-vdW-DF2": ["thins or decomposes", "thins or decomposes", "thins or decomposes"], "optB88-vdW": ["thins or decomposes", "thins or decomposes", "thins or decomposes"]}, "Si₃N₄": {"r²SCAN+rVV10": ["reacts too slowly to stay", "reacts too slowly to stay", "reacts too slowly to stay"], "rev-vdW-DF2": ["reacts too slowly to stay", "reacts too slowly to stay", "reacts too slowly to stay"], "optB88-vdW": ["reacts too slowly to stay", "stays", "stays"], "HSE06-D3(BJ)": ["stays", "stays", "stays"], "ωB97M-V": ["reacts too slowly to stay", "reacts too slowly to stay", "reacts too slowly to stay"]}}, "log10_of_the_precursor's_uptake_on_W(110)_over_that_on_Si₃N₄": {"without the inhibitor": {"r²SCAN+rVV10": [0.8, 2.3, 3.5], "rev-vdW-DF2": [3.5, 4.9, 5.8], "optB88-vdW": [0.3, 1.9, 3.3], "spread": [3.2, 3.0, 2.5]}}, "at_250_C": {"the inhibitor": "By r²SCAN+rVV10, on W(110) the inhibitor thins or decomposes, and on Si₃N₄ it reacts too slowly to stay. On W(110) heat breaks up a better-held molecule of the layer in very roughly 10^-11 s (C₂H₅S₂* → C₂H₅S* + S*, -0.8 eV), though its fragments may rejoin. What that leaves can differ from the calculated gap. On Si₃N₄ the inhibitor would react in about 10^2.8 s, so a longer dose or a slightly lower barrier would leave some of it. By optB88-vdW and HSE06-D3(BJ), on Si₃N₄ it stays.", "without the inhibitor": "By r²SCAN+rVV10, on W(110) the precursor binds by 4.0 eV and stays, and is assumed to be taken up at every collision, which is an upper limit, as any barrier on its way in is left out. On Si₃N₄ the precursor is taken up by reacting (N–H* + Hf(NMe₂)₄ → N–Hf(NMe₂)₃* + HNMe₂), at about 10^2 s⁻¹. Its calculated uptake is at least tenfold faster on W(110) by all 3 methods. It's over 1 s⁻¹ on both by r²SCAN+rVV10 and optB88-vdW."}}, "run_times": {"about": "Measured hours of all the calculations that this pair draws on, most of which other records share. A card is a GPU.", "programs": ["dft", "dft", "PET-MAD-S 1.6.0", "simple-dftd3 1.7"], "r²SCAN+rVV10": {"core_hours": 1298.9}, "rev-vdW-DF2": {"core_hours": 202.06}, "optB88-vdW": {"core_hours": 208.69}, "HSE06-D3(BJ)": {"core_hours": 42.23, "card_hours": 0.06}, "ωB97M-V": {"core_hours": 232.4, "card_hours": 0.1}, "searches, and other runs": {"core_hours": 668.72, "card_hours": 0.26}}}